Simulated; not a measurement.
{"formula": "Sc6PdAs2S3", "space_group": "C2/m", "property": "electric field gradients and quadrupole couplings", "method": {"name": "r²SCAN", "program": "dft", "known_error": "In our tests on 74 crystals, 83 quadrupole couplings of various elements lay typically 10% from the measured ones, and within 25% four times in five, though small ones can be far off."}, "notes": ["The gradients are for atoms at rest. Vzz is the tensor's principal value of largest size. A coupling is the size of eQVzz/h, for the isotope's tabulated quadrupole moment Q (Stone, IAEA, INDC(NDS)-0833, 2021). A site's number counts its element's sites in the structure's order."], "caution": "Some of these results are doubtful; see the notes after them.", "structure": {"cell": {"a": 16.536, "b": 3.747, "c": 7.616, "beta": 104.6}, "sites": [["Sc", "4i", 0.168, 0, 0.5819], ["Sc", "4i", 0.1693, 0, 0.0802], ["Sc", "4i", 0.4966, 0, 0.2542], ["Pd", "2a", 0, 0, 0], ["As", "4i", 0.336, 0, 0.6716], ["S", "2c", 0, 0, 0.5], ["S", "4i", 0.3314, 0, 0.1686]], "relaxed_in": "r²SCAN", "starting_structure": "a calculated one from the Alexandria database"}, "values": {"sites": {"Sc1": {"Vzz_1e21_V_per_m2": 0.12, "asymmetry": 0.4, "isotope": "45Sc", "quadrupole_coupling_size_MHz": 0.621, "highest_NQR_line_MHz": 0.131}, "Sc2": {"Vzz_1e21_V_per_m2": -0.57, "asymmetry": 0.18, "isotope": "45Sc", "quadrupole_coupling_size_MHz": 3.01, "highest_NQR_line_MHz": 0.642}, "Sc3": {"Vzz_1e21_V_per_m2": -0.49, "asymmetry": 0.81, "isotope": "45Sc", "quadrupole_coupling_size_MHz": 2.62, "highest_NQR_line_MHz": 0.523}, "Pd": {"Vzz_1e21_V_per_m2": null}, "As": {"Vzz_1e21_V_per_m2": 1.01, "asymmetry": 0.75, "Vzz_axis": "at 53° to its shortest bond (to Sc)", "isotope": "75As", "quadrupole_coupling_size_MHz": 7.6, "highest_NQR_line_MHz": 4.14}, "S1": {"Vzz_1e21_V_per_m2": -1.14, "asymmetry": 0.54, "isotope": "33S", "quadrupole_coupling_size_MHz": 1.92, "highest_NQR_line_MHz": 1.0}, "S2": {"Vzz_1e21_V_per_m2": -1.0, "asymmetry": 0.07, "isotope": "33S", "quadrupole_coupling_size_MHz": 1.67, "highest_NQR_line_MHz": 0.836}}}, "ground_state": {"method": "r²SCAN", "program": "dft", "energy_above_hull_meV_per_atom": 71, "magnetic_order": "none"}, "notes_on_the_results": {"notes": ["In 10²¹ V/m², Vzz comes out as −6.77 (asymmetry 0.12) at Pd. That isn't given as a value, since it's what is left of large parts that cancel, on which our codes have disagreed.", "At As, a coarser mesh of k-points changes the gradient by 5%.", "By Löwdin's projections, As's p orbital along the axis of Vzz holds 1.38 electrons, and the two across it 1.39 each on average. These counts move charge from anions to cations, so they compare only between sites with like neighbours, and to about 0.03 electron. In our tests an imbalance of under 0.2 electron followed the gradient poorly.", "At Sc1, Sc2, Sc3, S1 and S2, a coarser mesh of k-points may change the gradient by up to a quarter, or by 0.04 × 10²¹ V/m² where it is small.", "Where the asymmetry is near 1, Vzz's sign and axis say little."]}, "run_times": {"this_property": ["r²SCAN single point with electric field gradients, 2 runs (12 atoms): 14 s (450 k-points) and 37 s (972 k-points) on 16 vCPUs (AMD EPYC).", "r²SCAN single point (12 atoms, 450 k-points): 20 s on 16 vCPUs (AMD EPYC).", "Together these used 19 vCPU-minutes."]}}